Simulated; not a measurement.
{"formula": "C16H10Fe4O12S4", "space_group": "P-1", "property": "refractive index and optical absorption", "method": {"name": "r²SCAN+rVV10 by independent particles, moved to HSE06's gap, without excitons, local fields, phonons or spin–orbit coupling", "program": "dft", "known_error": "In our tests on three crystals of molecules or rare-gas atoms the refractive index was 6 to 9% too high, partly because their relaxed cells are denser than the measured ones."}, "notes": ["The onsets rest on HSE06's gap, which is too narrow in such crystals, and leave out excitons, which lower a real edge and so take back much of that error, or reverse it. In our two tests, that gap lay 0.3 and 0.4 eV above the measured edge of absorption.", "The remaining notes are on the crystal's structure and ground state.", "In a crystal of molecules, the gap in r²SCAN+rVV10 was typically 35 to 45% narrower than by G₀W₀ in our tests."], "caution": "Some of these results are doubtful; see the notes after them.", "values": {"refractive_index_at_long_wavelengths": 1.95, "electronic_permittivity": 3.81, "refractive_index_at_589_nm": 2.04, "refractive_index_at_589_nm_by_polarisation": {"at 13° from a": 1.97, "at 30° from c": 2.03, "at 19° from b": 2.13}, "birefringence_at_long_wavelengths": 0.081, "birefringence_at_589_nm": 0.159, "abbe_number": 12, "onset_of_direct_absorption_at_1_per_μm_eV": 3.3, "onset_above_band_gap_eV": 0.01, "onset_of_direct_absorption_at_10_per_μm_eV": 3.3, "direct_absorption_at_589_nm_per_μm": 0, "efficiency_of_an_ideal_solar_cell_0.5_μm_thick_by_direct_absorption_percent": 1.3}, "structure": {"cell": {"a": 8.161, "b": 9.12, "c": 9.671, "alpha": 85.23, "beta": 70.76, "gamma": 65.58}, "sites": [["Fe", "2i", 0.1581, 0.2667, 0.1316], ["Fe", "2i", 0.1843, 0.9959, 0.2251], ["H", "2i", 0.14, 0.4084, 0.5792], ["H", "2i", 0.2459, 0.4614, 0.403], ["H", "2i", 0.3405, 0.1152, 0.5043], ["H", "2i", 0.3841, 0.3708, 0.5183], ["H", "2i", 0.4531, 0.1649, 0.3284], ["C", "2i", 0.0592, 0.9631, 0.6938], ["C", "2i", 0.0925, 0.6265, 0.8134], ["C", "2i", 0.1679, 0.2453, 0.9491], ["C", "2i", 0.1955, 0.9019, 0.0684], ["C", "2i", 0.2312, 0.4265, 0.1189], ["C", "2i", 0.2872, 0.8214, 0.315], ["C", "2i", 0.2692, 0.3713, 0.4841], ["C", "2i", 0.3225, 0.2044, 0.4218], ["O", "2i", 0.1696, 0.2319, 0.8316], ["O", "2i", 0.2187, 0.9318, 0.643], ["O", "2i", 0.1993, 0.8446, 0.9657], ["O", "2i", 0.2546, 0.5594, 0.7785], ["O", "2i", 0.2779, 0.53, 0.1128], ["O", "2i", 0.3524, 0.707, 0.3716], ["S", "2i", 0.1243, 0.2081, 0.3696], ["S", "2i", 0.4345, 0.0527, 0.1086]], "relaxed_in": "r²SCAN+rVV10", "starting_structure": "a measured one from the Crystallography Open Database"}, "ground_state": {"method": "r²SCAN+rVV10", "program": "dft", "energy_above_hull_meV_per_atom": 272, "magnetic_order": "none"}, "notes_on_the_results": {"notes": ["Every transition is moved up by 0.86 eV, which makes the least direct gap 3.30 eV, as in HSE06. That is also its band gap, to within 0.02 eV.", "The transition across r²SCAN+rVV10's least direct gap, at Γ, is weak: its Kane energy 2|p|²/m is 0.53 eV, as a mean over polarisations. The first transition at that point whose mean Kane energy is 1 eV or more lies 1.09 eV higher. But absorption is strong just above that gap, so the transition across the least direct gap doesn't describe the edge.", "Some polarisation reaches 1 per μm at 3.30 eV, and at 3.97 eV all of them do, a spread of 0.67 eV. The first polarisation lies at 23° from b and the last at 32° from c, 89° apart. In between, the strongest absorption falls back to 0.01 per μm, at 3.48 eV.", "Up to 10 eV, the mean ε₂, smoothed by 0.1 eV, has 5 peaks, of which the lowest in energy and the most prominent are 2.4 at 3.9 eV, 2.5 at 4.4 eV, 3.9 at 5.2 eV and 6.5 at 6.5 eV.", "If this gap lies between the filled and the empty d levels of Fe, HSE06 may overstate it, since in pyrite it sets such levels over 1 eV farther apart than GW does (Zhang and Jiang, 2021, Front. Chem. 9, 747972). The onsets would then be too high, and the index too low.", "The remaining notes are on the crystal's structure and ground state.", "Its volume ends 9% smaller than in the measured structure from which it began. The calculation leaves out thermal and zero-point expansion."]}, "run_times": {"this_property": ["HSE06 single point with band energies (46 atoms, 18 k-points, bands at 6 k-points): 40 s on 32 vCPUs (Intel Xeon).", "r²SCAN+rVV10 single point with independent-particle optics (46 atoms, 36 k-points, 271 bands, k·p interpolation between the k-points): 59 s on 16 vCPUs (AMD EPYC).", "r²SCAN+rVV10 single point with independent-particle optics (46 atoms, 36 k-points, 1 k-point for the optics, 85 empty bands): 38 s on 16 vCPUs (AMD EPYC).", "Together these used 47 vCPU-minutes."]}}